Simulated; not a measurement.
{"formula": "Sc3CrB7", "space_group": "Cmcm", "property": "magnetic ground state among collinear orders", "method": {"name": "r²SCAN", "program": "dft", "known_error": "On metals of V to Ni other than oxides and halides in our tests, it told rightly whether a magnet has a net moment or is an antiferromagnet in 82 of 96, made strong magnets' net moments 14% too large on average, and gave moments to 13 of 22 that have no magnetic order. Its competing phases and elements may have used one too. Put on one zero, their energies agreed within 0.13 meV per atom in nine of ten, but about one magnetic run in fifty ended in another state."}, "notes": ["The moments are spins alone, and a site's is that within a sphere whose radius is about 0.4 of its atom's shortest bond.", "A label such as Sc1 counts that element's sites, in the structure's order.", "r²SCAN puts the magnetic metals Cr, Fe and Co too low in energy beside many of their compounds, so one that has been made can seem unstable, most of all where that element is among its competing phases.", "r²SCAN can give a metal moments that are too large, or that the real one lacks, and can choose the wrong order."], "caution": "Some of these results are doubtful; see the notes after them.", "values": {"magnetic_order": "antiferromagnetic", "kind_of_order_is_decided_in_this_method": true, "net_moment_μB_per_formula_unit": 0.0, "site_moments_μB": {"Sc1": [0.06, -0.06], "Cr": [1.33, -1.33]}, "list_of_orders": [{"order": "the ground state's order (spins opposed in none of the Cr–Cr pairs at 3.27 Å, all at 4.74 Å and none at 7.62 Å)", "energy_meV_per_magnetic_atom": -6.4}, {"order": "spins opposed in none of the Cr–Cr pairs at 3.27 Å, all at 4.74 Å and all at 7.62 Å", "energy_meV_per_magnetic_atom": -4.0}, {"order": "parallel spins", "energy_meV_per_magnetic_atom": 0}, {"order": "spins opposed in none of the Cr–Cr pairs at 3.27 Å, none at 4.74 Å and all at 7.62 Å", "energy_meV_per_magnetic_atom": 4.8}, {"order": "spins opposed in all of the Cr–Cr pairs at 3.27 Å, none at 4.74 Å and half at 7.62 Å", "energy_meV_per_magnetic_atom": 18.8}]}, "structure": {"cell": {"a": 3.275, "b": 14.91, "c": 8.987}, "sites": [["Sc", "4c", 0, 0.2438, 0.25], ["Sc", "8f", 0, 0.1063, 0.5566], ["Cr", "4c", 0, 0.0509, 0.25], ["B", "4c", 0, 0.4479, 0.25], ["B", "8f", 0, 0.2721, 0.5331], ["B", "8f", 0, 0.368, 0.6501], ["B", "8f", 0, 0.4825, 0.5939]], "relaxed_in": "r²SCAN", "starting_structure": "a calculated one from the Alexandria database"}, "ground_state": {"method": "r²SCAN", "program": "dft", "energy_above_hull_meV_per_atom": 4}, "notes_on_the_results": {"notes": ["By their coarse meshes of k-points, the list's energies can be several meV off.", "Spins are parallel out to 3.28 Å, and opposed in all of the Cr–Cr pairs at 4.74 Å and in all at 5.76 Å. The spins form (010) layers 1.5 to 5.9 Å apart, two up and two down.", "This is the lowest state found from 15 collinear starts. The list's distances and energies, per Cr, are from rougher runs with fewer k-points, on the structure relaxed from parallel spins. With the two compared states relaxed and with the full k-points, this state lies 8.3 meV per Cr below parallel spins. The list leaves out further states, from +6.1 up."]}}